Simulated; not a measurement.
{"formula": "Zr5Ge3O", "space_group": "P6_3/mcm", "property": "optical response and colour of a metal", "method": {"name": "r²SCAN", "program": "dft", "known_error": "In our tests on 21 metals, its reflectance near 633 nm missed the measured one by 4 percentage points in the median, but by 19 to 28 in copper, TiN and AuAl₂, and in an earlier test by 38 in VN."}, "notes": ["The spectrum is that of independent particles, without local fields or spin–orbit coupling. The free electrons' damping isn't calculated, but taken as 0.1 eV. The transitions between bands are smeared by 0.1 eV, and their lifetimes, which would smooth peaks and dips, are left out.", "A reflectance is a flat surface's at normal incidence, and the colour is that of its mirror reflection in daylight. They and ε are means over polarisations. The film is free-standing and has that mean ε, and the sunlight is AM1.5G. The sphere is far smaller than the wavelength, and a value for a range is a mean over photon energy.", "The lowest plasmon is taken as the first energy at which ε₁ rises through zero with an ε₂ under 2, or under 5 if that zero is sharp. The strongest peak of energy loss can lie far higher. Over 8 eV ε₁ often grazes zero, so the plasmon can be many eV wide, and another zero could have counted. Its energy hasn't been tested against measurement."], "structure": {"cell": {"a": 8.005, "c": 5.614}, "sites": [["Zr", "4d", "1/3", "2/3", 0], ["Zr", "6g", 0.2414, 0, 0.25], ["Ge", "6g", 0.6002, 0, 0.25], ["O", "2b", 0, 0, 0]], "relaxed_in": "r²SCAN", "starting_structure": "a guess, made by putting other elements into a known structure and scaling its cell"}, "values": {"unscreened_plasma_energy_of_free_electrons_eV": 3.02, "least_unscreened_plasma_energy_over_polarisations_eV": 2.41, "polarisation_of_plasmon_and_onset": "along c", "lowest_plasmon_eV": 17.47, "interband_onset_eV": null, "reflectance_percent": {"450 nm": 47, "550 nm": 45, "633 nm": 47, "650 nm": 47}, "permittivity_at_633_nm": {"ε1": 6.5, "ε2": 17}, "interband_ε2": {"0.5 eV": 58, "0.75 eV": 38, "1 eV": 23, "1.25 eV": 20, "1.5 eV": 17, "2 eV": 16, "3 eV": 16, "5 eV": 13}, "colour_CIELAB": {"L*": 73, "a*": 1, "b*": -1, "C*": 2}, "sunlight_absorbed_by_an_opaque_piece_percent": 49, "daylight_through_a_10_nm_film_percent": 27, "width_of_hyperbolic_range_eV": 0.0, "absorption_of_a_small_sphere_in_water_um2_per_um3": {"400 to 700 nm": 12, "700 to 1350 nm": 6.2}, "mean_interband_ε2_from_800_to_2500_nm": 29}, "ground_state": {"method": "r²SCAN", "program": "dft", "energy_above_hull_meV_per_atom": 0, "magnetic_order": "none"}, "notes_on_the_results": {"notes": ["The free electrons' plasma energy is 3.02 eV (2.4 across c and 4.0 along c). The plasmon is given for light polarised along c, where the crystal conducts best. That polarisation's ε₁ first rises through zero at 1.35 eV, but with an ε₂ of 13 that is too damped to count as a plasmon. The lowest zero that is sharp, or has little loss, is the plasmon at 17.47 eV.", "Up to 8 eV, the mean ε₂ of the transitions between bands has a local peak of 13 at 4.9 eV. For light polarised along c, the ε₂ of the transitions between bands is already over 1 at 0.3 eV, the lowest energy that is looked at, so no onset is given. A clear window, in which it stays under 1 just above the plasmon, is looked for only where the plasmon lies under 5 eV.", "At 633 nm, depending on the polarisation, it reflects 48% across c and 44% along c, a contrast of 4 points.", "The absorption of a small sphere of it in water has no strong, clear peak between 0.5 and 5 eV, but rises to 36 μm² per μm³ by 5 eV. The sphere's plasmon needs ε₁ near −3.5 and a small ε₂.", "From 4.91 eV to 5.43 eV, ε₁ is negative for one polarisation and positive for another, and that is the widest of several such stretches. But to count as hyperbolic it has to be larger in size than ε₂ in both, and no such range is 0.05 eV wide. Within that stretch it comes nearest at 5.16 eV, where ε is 1.4 + 12i across c and −3.1 + 13i along c."]}, "run_times": {"this_property": ["r²SCAN single point with independent-particle optics (18 atoms, 288 k-points, 142 empty bands, k·p interpolation between the k-points): 1.8 h on 16 vCPUs (AMD EPYC)."]}}